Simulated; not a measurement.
{"kind": "the pinning of a ferroelectric domain wall by a point defect", "material": "Hf₀.₅Zr₀.₅O₂ (ordered, in planes that alternate along c)", "phase": "the polar orthorhombic phase (Pca2₁), with its long axis a, its polar and spacer layers of oxygen stacked along b, and its polar axis c. Its non-polar parent is taken as the cubic fluorite", "condition": "on its own relaxed lattice", "wall": "180° wall on (110), with the tetragonal pattern reversed and the polar layers in register", "domains": "B is A under the operation (a,b,−c) about a cation's site of the cubic fluorite. The tetragonal pattern is the oxygen columns' alternating shift along a.", "route": "As the wall moves, the threefold oxygens pass through the cations' plane, into the next tetrahedron along c.", "defect": "Al in place of Hf, with a charge of −1", "site": "at (0.5, 0.5, 0) of the non-polar parent's cell", "method": "Plane-wave PAW DFT at 0 K, with no applied field and no zero-point energy, in our DFT code, whose builds are named with the runs below. The main method is r²SCAN+rVV10, on whose forces the structures were relaxed. The periodic cell has 216 sites and two walls, and is 33 Å long. Its vectors are held at the clean cell's, midway through a step. The defect repeats every 8.9 Å along the wall, one to 74 Å², and every energy is for that area. A uniform background balances its charge, with no correction. Its images make a charged sheet, whose field can attract a wall that is more polarisable than a domain. One wall was put at 4 places, 3.6 Å apart. At each, the defect began on its own site, wherever the switching had carried that, and its diffusion wasn't searched. Deep in a domain the defect lies 10.0 Å or more from either wall. Each time DFT relaxed it, the learned potential PET-MAD then relaxed 11 shaken copies, and DFT tried the lowest other forms that it found, and those from the wall's other places, if any. PET-MAD also relaxed up to 10 starts each time with one nearby oxygen moved by about 1 Å. DFT tried up to three low forms from those, and any like forms from the other places, short of a hop, which lowered none of the structures. A wall's stated distance leaves out any slide or lean of under a fifth of a step. At its lowest place, the host's moves and any empty site count from a clean cell whose wall lies only about there, which can shift them by 0.1 Å or more. A climbing elastic band joins each place to the next. It began on the clean wall's path, and on another too where PET-MAD found a lower one from other orders of the moving rows. The values in r²SCAN, PBEsol, LDA and HSE06 are single points on the main method's structures, stretched to each one's own lattice, which tend to agree better than separate relaxations would. Our DFT code's energies are on a shifted 2×2×1 k-mesh, at a cutoff of 540 eV (510 in HSE06). Its search for lower electronic states was on for each of those points, which were closed shells, without spin.", "numerical_checks": "For 55 cases in AlN, GaN and ZnO, a cell of 1.5 or 2 times the area, with longer columns, changed 54 bindings by 0.012 eV on average (7% of their mean size, and 0.15 eV at most, though some under 0.04 eV rose by half or more), and one by 0.22 eV, or 46% (GaN's N vacancy with a charge of +3, which took another form in the wider cell). But the barrier through the defect, less the clean wall's, fell in 46 of the 47 that have one, on average by about 100% of its mean size, and in nine enough to change its sign. For three defects in PbTiO₃, at 2.25 times the area, those two changes were 27% and 87%. For six at HfO₂'s Pbca wall, at twice the area, they were 7% and 104%, and for a charged vacancy the second changed sign. At another of HfO₂'s (010) walls three bindings fell by 8 to 38%, most for a charged vacancy that had held the wall partway through a step. So barriers, and such bindings, hold only for the cell that is named. Other walls of fluorites, and the niobates, hadn't been compared so. In 16 cases VASP's bindings on the same structures differed by 4% on average. Three times as many shaken copies changed none of 15 defects in AlN, HfO₂ and PbTiO₃ by over 1 meV, but shakes can miss a lower form altogether. Only fluorites can have had such starts, and the method says if they did. ", "series": ["The 180° wall on (110), with the tetragonal pattern reversed and the polar layers in register, moving so that the threefold oxygens pass through the cations' plane, into the next tetrahedron along c, in Hf₀.₅Zr₀.₅O₂ (ordered, in planes that alternate along c), on its own relaxed lattice, with a defect at (0.5, 0.5, 0) of the non-polar parent's cell, in a supercell of 216 sites, changing the defect", "The 180° wall on (110), with the tetragonal pattern reversed and the polar layers in register, moving so that the threefold oxygens pass through the cations' plane, into the next tetrahedron along c, with Al in place of a cation, with a charge of −1, at (0.5, 0.5, 0) of the non-polar parent's cell, in a supercell of 216 sites, changing the crystal"], "lab_check": "No measured wall energy, barrier or binding energy was found for HfO₂ or ZrO₂, so these values are unchecked. Of the first twelve 180° walls calculated in Hf₀.₅Zr₀.₅O₂, the main method's lowest is the one that is locally Pbca, which is the one that has been imaged (PMC8814215). That is a weak test, since earlier calculations agree. A preprint's line scans find more La at two of HfO₂'s walls than in the domains (arXiv:2603.15041), and our mark, set beforehand, was that La paired with a vacancy binds by over 0.05 eV at more than half of the walls. It does so at four of the six that were calculated, one of them by only 0.07 eV, and the other two give no binding, since the vacancy hops. That too is weak, as it tests only a sign, and our rule for telling a hop was settled after those runs.", "doubts": ["Some of these results are doubtful; see the notes after them."], "frame": "The wall lies in the xy plane, with the domain A above it and B below, and a step moves it upwards, so that B grows. From the non-polar parent, A's cations are shifted against its anions towards +x, and B's towards −x, and at a 90° wall both towards +z as well. A row is a line of atoms along x.", "meanings": "The binding energy is how far the lowest of the wall's places lies below the defect deep in the domain that it prefers. It's about zero or negative for a defect that repels the wall. The highest climb is the largest rise from any place to a later one as the wall passes, where steps beyond those calculated are taken to have the clean barrier.", "binding_energy_eV": {"r²SCAN+rVV10": 0.156, "r²SCAN": 0.127, "PBEsol": 0.145, "LDA": 0.203, "HSE06": 0.125}, "energy_deep_in_B_less_that_deep_in_A_eV": {"r²SCAN+rVV10": 0.0, "r²SCAN": -0.001, "PBEsol": -0.001, "LDA": 0.0, "HSE06": -0.001}, "clean_wall's_barrier_eV": {"r²SCAN+rVV10": 0.245, "r²SCAN": 0.262, "PBEsol": 0.256, "LDA": 0.257, "HSE06": 0.283}, "barrier_of_the_step_through_the_defect_upwards_and_downwards_eV": {"r²SCAN+rVV10": [0.271, 0.507], "r²SCAN": [0.28, 0.539], "PBEsol": [0.296, 0.52], "LDA": [0.307, 0.531], "HSE06": [0.298, 0.583]}, "highest_climb_to_pass_the_defect_upwards_and_downwards_eV": {"r²SCAN+rVV10": [0.457, 0.613], "r²SCAN": [0.517, 0.644], "PBEsol": [0.456, 0.602], "LDA": [0.459, 0.618], "HSE06": [0.558, 0.684]}, "agreement": "The methods agree on the sign of the defect's binding energy to the wall, and span 38% of the largest value. The methods agree on the sign of the barrier of the step through the defect, as the mean of its two directions, less the clean wall's, and span 11% of the largest value. The methods agree on the sign of the highest climb to pass the defect, in the harder direction, less the clean wall's barrier, and span 13% of the largest value.", "as_the_wall_passes": {"states": ["defect deep in A", "wall 6.4 Å below the defect", "top of band 1", "wall 2.8 Å below the defect", "top of band 2", "wall 0.9 Å above the defect", "top of band 3", "wall 4.5 Å above the defect", "defect deep in B"], "energies_eV": {"r²SCAN+rVV10": [0.0, 0.068, 0.457, 0.08, 0.351, -0.156, 0.121, -0.022, 0.0], "r²SCAN": [0.0, 0.087, 0.517, 0.131, 0.411, -0.127, 0.147, -0.016, -0.001], "PBEsol": [0.0, 0.083, 0.456, 0.078, 0.374, -0.146, 0.127, 0.001, -0.001], "LDA": [0.0, 0.064, 0.415, 0.021, 0.328, -0.203, 0.102, -0.006, 0.0], "HSE06": [0.0, 0.089, 0.558, 0.159, 0.457, -0.126, 0.164, -0.019, -0.001]}}, "in_r²SCAN+rVV10": {"clean_wall_energy_mJ_per_m2": 163, "single_domain": {"lattice_Å": {"a": 5.251, "b": 5.039, "c": 5.063}, "change_of_polarisation_as_the_wall_passes_by_Berry_phases_µC_per_cm2": 134.4}, "deep_in_A": {"Al in place of Hf": {"distances_to_the_nearest_counter_ions_Å": [1.9, 1.91, 1.94, 2.0, 2.08, 2.12, 2.81, 3.26], "Bader_charge": 2.59}, "furthest_move_of_a_host_atom": "O, by 0.31 Å"}, "deep_in_B": {"Al in place of Hf": {"distances_to_the_nearest_counter_ions_Å": [1.9, 1.91, 1.94, 2.0, 2.08, 2.12, 2.81, 3.26], "Bader_charge": 2.59}, "furthest_move_of_a_host_atom": "O, by 0.31 Å"}, "at_the_lowest_of_the_wall's_places": {"Al in place of Hf": {"distances_to_the_nearest_counter_ions_Å": [1.88, 1.88, 1.92, 1.93, 2.08, 2.51, 3.03, 3.2], "Bader_charge": 2.59}, "furthest_move_of_a_host_atom": "O, by 0.78 Å"}}, "from_the_last_filled_level_to_the_first_empty_one_on_the_k-mesh_deep_in_A_deep_in_B_and_at_the_lowest_place_eV": {"about": "The charged sheet bends the bands across this cell, which can narrow these by 1 eV or more, and in a squat cell its images can widen them. So they're neither the crystal's gap nor a lone defect's level.", "r²SCAN+rVV10": [4.26, 4.26, 4.02], "HSE06": [5.36, 5.35, 5.09], "with_the_walls_and_no_defect": {"r²SCAN+rVV10": 4.6, "HSE06": 5.71}}, "structure_in_r²SCAN+rVV10": {"about": "The atoms within 3.9 Å of the defect at the lowest of the wall's places, in Å from it.", "atoms": ["Al 0.000 0.000 0.000", "O 0.488 0.455 1.754", "O -0.641 -1.685 0.542", "O -1.289 1.417 -0.123", "O 1.048 -0.443 -1.560", "O 1.190 1.690 -0.271", "O -1.459 -0.536 -1.978", "O 2.882 -0.326 0.873", "O -3.072 -0.382 0.816", "Zr 2.485 1.594 1.492", "O 1.854 -2.757 -0.213", "Zr 2.415 1.272 -1.909", "Hf -0.010 3.342 0.100", "Zr -2.606 1.257 -1.913", "Zr -2.751 1.581 1.488", "O -0.762 1.604 -3.033", "Hf -0.111 -0.374 -3.497", "Hf -0.057 -0.025 3.611", "Zr -2.582 -2.135 1.579", "Hf -0.058 -3.724 0.088", "O -0.686 -3.228 -1.764", "Zr 2.617 -2.181 1.632", "Zr 2.408 -2.211 -2.079"]}, "notes_on_the_results": {"doubts": ["The clean barrier in this cell is 20% above that of the same wall in its narrowest cell, for equal areas."]}, "run_times": ["r²SCAN+rVV10 relaxation of the unit cell in our DFT code, with starts or steps proposed by the learned potential PET-MAD, and its Berry phases (12 atoms): 55 s on 8 vCPUs (AMD EPYC).", "r²SCAN+rVV10 relaxations and elastic bands of a clean wall in our DFT code, with starts or steps proposed by the learned potential PET-MAD and a rough term for long-range fields (108 atoms): 1,569 s on 16 vCPUs (AMD EPYC).", "r²SCAN+rVV10 single points in our DFT code, with a search for lower electronic states, 3 runs (108 to 216 atoms): 423 to 3,635 s each on 16 vCPUs (AMD EPYC, Intel Xeon).", "r²SCAN+rVV10 relaxations and elastic bands of the clean wall in the defect's cell, in our DFT code, with starts or steps proposed by the learned potential PET-MAD (216 atoms): 3,221 s on 32 vCPUs (AMD EPYC).", "r²SCAN+rVV10 relaxations of the defect with the wall at one place, in our DFT code, with starts or steps proposed by the learned potential PET-MAD, 6 runs (216 atoms): 304 to 601 s each on 16 vCPUs (Intel Xeon).", "r²SCAN+rVV10 relaxations in our DFT code, where the defect's forms at the wall's places differed, from each other's (216 atoms): 5,127 s on 16 vCPUs (Intel Xeon).", "a search by the learned potential PET-MAD for forms of the defect with one anion moved far, and r²SCAN+rVV10 relaxations in our DFT code of any low ones, 6 runs: 72 to 143 s each on 16 vCPUs (AMD EPYC).", "r²SCAN+rVV10 elastic bands of one step of the wall, in our DFT code, with starts or steps proposed by the learned potential PET-MAD, 3 runs (216 atoms): 5,553 to 6,874 s each on 16 vCPUs (Intel Xeon).", "r²SCAN relaxation of the unit cell in our DFT code, with starts or steps proposed by the learned potential PET-MAD, and its Berry phases (12 atoms): 61 s on 8 vCPUs (AMD EPYC).", "r²SCAN single points in our DFT code, with a search for lower electronic states, 2 runs (216 atoms): 948 to 3,048 s each on 16 vCPUs (AMD EPYC).", "PBEsol relaxation of the unit cell in our DFT code, with starts or steps proposed by the learned potential PET-MAD, and its Berry phases (12 atoms): 62 s on 8 vCPUs (AMD EPYC).", "PBEsol single points in our DFT code, with a search for lower electronic states, 2 runs (216 atoms): 627 to 649 s each on 16 vCPUs (AMD EPYC).", "LDA relaxation of the unit cell in our DFT code, with starts or steps proposed by the learned potential PET-MAD, and its Berry phases (12 atoms): 55 s on 8 vCPUs (AMD EPYC).", "LDA single points in our DFT code, with a search for lower electronic states, 2 runs (216 atoms): 319 to 655 s each on 16 vCPUs (AMD EPYC, Intel Xeon).", "HSE06 relaxation of the unit cell in our DFT code, with starts or steps proposed by the learned potential PET-MAD (12 atoms): 60 s on 8 vCPUs (AMD EPYC).", "HSE06 single points in our DFT code, with a search for lower electronic states, 2 runs (216 atoms): 140 to 262 s each on one H100."]}